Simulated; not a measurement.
{"fragment": "H", "formula": "H", "covered_by": "C*, 6 in the cell, or 5.6 a nm²", "face": "Rh(211)", "about": "Part of a network of reactions for the thermal atomic layer deposition of Rh on itself. The slab was cut from the crystal at rev-vdW-DF2's lattice (a = 3.811 Å), and is 8.4 Å thick, with its lowest 50% of atoms held. It has (111) terraces three atoms wide, between (100) steps. In rev-vdW-DF2's tests of this slab with Cl, CO and an adatom, a finer k-mesh than the energies' moved an energy of adsorption by up to 0.02 eV (1.3%), a wider cell (where the site was the same) by 0.006 eV (0.4%), and more held layers by 0.03 eV (1.7%), where the percentages are of those energies' mean size. The clean slab has no moment in rev-vdW-DF2, but r²SCAN+rVV10 has a magnetic state that is 2 meV an atom lower, which isn't used.", "method": "Plane-wave PAW DFT in our DFT code. rev-vdW-DF2 made the structures and vibrations, from starts that learned potentials proposed, and r²SCAN+rVV10, optB88-vdW and RPBE are single points on those structures. optB88-vdW is close kin to rev-vdW-DF2, so their agreement shows little. RPBE has no dispersion, so it binds large fragments too weakly, to the slab and to each other. A star marks what is adsorbed. Energies are electronic, with no zero-point energy unless they say so. PET-MAD ran with D3 dispersion. The slab is Rh72, with its lowest 36 atoms held, in a cell of 1.07 nm² by 22.5 Å, with a dipole correction. Its k-mesh is 2×2 shifted for structures and 3×3 for energies, which are extrapolated from a Gaussian smearing of 0.2 eV. Each energy had a search for lower electronic states. rev-vdW-DF2's also tested for a magnet, and the other methods have spin only where it found one. In a bond or a structure the slab's atoms are marked (s) and the layer's (l), and z is from the slab's highest atom under the layer alone. Atoms count as bonded within 1.22 times the sum of their covalent radii plus 0.1 Å, and hollows of different stacking aren't told apart. Wavenumbers are with the slab held still, so by the reduced mass the stretch of a bond to one of its atoms is too low, by up to about half where that atom is much the lighter. The layer is held still too, so the stretch of a heavy atom's bond to one of its light atoms can be several times too low. The layer's copies are spectators, and whatever the equation names is added to them. Every structure has that same count, which stay whole on the slab but are arranged anew, and its energy is taken against the layer alone, as its own search arranged it, which needn't be the lowest way. What is added can squeeze the spectators into the rest of a small cell, which can cost more than on a wide face at this coverage. Only a metal atom that is added, bare or in a complex, may bond to spectators, and not if one of its ligands is their like. Any other bond to one counts as another species, and so as another step. Whether such a layer would form, or last at a process's temperature, isn't tested here.", "the_layer_alone_in_rev-vdW-DF2": {"copies_by_their_bonds": {"C to 5 Rh": 4, "C to 3 Rh": 2}, "copies_under_a_slab_atom": 4, "it_rebuilds_the_face": "It moves atoms of the slab by up to about 1.1 Å."}, "known_errors": ["Against 9 binding energies of H, O and small molecules on Ru, Rh and Ir, derived from measurements, the mean absolute error was 0.33 eV (29% of the mean size) in rev-vdW-DF2, 0.49 (43%) in r²SCAN+rVV10, 0.33 (29%) in optB88-vdW and 0.29 (25%) in RPBE. In rev-vdW-DF2, all of them were too strong. RPBE's error is mostly that of NH₃ and two alkanes, which it binds too weakly or not at all. In rev-vdW-DF2, 7 differences between them of over 0.2 eV (0.61 on average) were 25% off, and 100% had the right sign. So rev-vdW-DF2 missed our pass mark (0.2 eV and 25%, with differences under 50% off and 85% right in sign). Trends between faces are barely tested. No measured case had a halogen, a precursor or a large ligand, or was on Mo or a compound.", "That check is of clean faces. Among spectators only two values were checked, water's binding among O on Ru and CO's barrier to burning among O on Rh (with 0.44 of a layer, against the measured 0.5), and the mean absolute error was 0.18 eV (20% of the mean size) in rev-vdW-DF2, 0.33 (37%) in r²SCAN+rVV10, 0.18 (21%) in optB88-vdW and 0.27 (30%) in RPBE. These are too few for a pass.", "A lower arrangement may exist. A fragment that is no step's reactant has seldom had such a start.", "Of 161 random states and tops on covered faces, a search twice as long from another seed found one lower by over 0.1 eV for 29 (18%), by 1.12 eV at most, and only a higher one for 25. It found one for 1 of the 2 that had none.", "In 14 random cases with no spin in the narrower cells, VASP's r²SCAN+rVV10 gave the saddles' heights over their two ends within 0.008 eV of this program's on average (1.0% of their mean size), and 0.04 eV at worst."], "search": "The learned potential PET-MAD relaxed 124 starts, and then 64 changes to the lowest. Another learned potential relaxed the lowest again. DFT relaxed 5 of the proposed structures.", "reaction": "0.5 H2(g) → H*", "its_energy_eV": {"covered": {"rev-vdW-DF2": -0.53, "r²SCAN+rVV10": -0.65, "optB88-vdW": -0.47, "RPBE": -0.39, "range": "0.26 eV, 51% of their mean size (0.18 eV without RPBE)", "signs": "agree"}, "clean": {"rev-vdW-DF2": -0.56, "r²SCAN+rVV10": -0.68, "optB88-vdW": -0.52, "RPBE": -0.43}}, "rise_from_the_clean_face_eV": {"rev-vdW-DF2": 0.03, "r²SCAN+rVV10": 0.03, "optB88-vdW": 0.05, "RPBE": 0.04, "range": "0.02 eV, of values near zero (0.02 eV without RPBE)", "signs": "too near zero to tell"}, "in_rev-vdW-DF2": {"bonded": "H to 3 Rh", "bonded_on_the_clean_face": "H to 2 Rh", "bonds_to_the_slab_Å": {"H1–Rh(s)": [1.81, 1.9, 1.95]}, "bader_charge_e": -0.18, "work_function_eV": {"the_layer_alone": 5.42, "with_it": 5.46}, "wavenumbers_cm-1": "601 702 1168", "to_the_nearest_spectators_Å": ["H1–C(l) 2.70", "H1–C(l) 3.91", "H1–C(l) 4.25"], "structure_Å": "H1 0.00 0.00 0.13; Rh(s) -0.50 -0.91 -1.45; Rh(s) -0.31 1.65 -0.56; Rh(s) 1.84 0.01 -0.52; C(l) 1.44 1.75 -1.35; C(l) 3.62 -0.06 -1.35; C(l) 2.83 -3.16 -0.17"}, "run_times": ["a search for a fragment's layers with the learned potential PET-MAD (90 atoms): 3,652 s on 16 vCPUs (AMD EPYC).", "anneals by molecular dynamics, and relaxations with a learned potential, and not DFT (78 atoms): 40 s on one shared H100.", "relaxations with a learned potential, and not DFT, 2 runs (78 to 79 atoms): 1 s each on one shared H100.", "rev-vdW-DF2 relaxation of a slab in our DFT code, 10 runs (78 to 79 atoms): 51 to 246 s each on 16 vCPUs (AMD EPYC, Intel Xeon).", "rev-vdW-DF2 single point on a slab in our DFT code, with a search for lower electronic states, 7 runs (78 to 79 atoms): 29 to 685 s each on 16 vCPUs (AMD EPYC, Intel Xeon).", "a search for a fragment's poses with the learned potential PET-MAD (73 atoms): 53 s on 16 vCPUs (AMD EPYC).", "a search for a fragment's poses among spectators with the learned potential PET-MAD (79 atoms): 549 s on 16 vCPUs (Intel Xeon).", "r²SCAN+rVV10 single point on a slab in our DFT code, with a search for lower electronic states, 3 runs (78 to 79 atoms): 115 to 168 s each on 16 vCPUs (AMD EPYC).", "optB88-vdW single point on a slab in our DFT code, with a search for lower electronic states, 3 runs (78 to 79 atoms): 44 to 84 s each on 16 vCPUs (AMD EPYC, Intel Xeon).", "RPBE single point on a slab in our DFT code, with a search for lower electronic states, 3 runs (78 to 79 atoms): 48 to 132 s each on 16 vCPUs (AMD EPYC, Intel Xeon).", "rev-vdW-DF2 force constants of an adsorbate by finite differences in our DFT code (79 atoms): 106 s on 16 vCPUs (AMD EPYC)."]}